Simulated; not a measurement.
{"formula": "EuAg5", "space_group": "P6/mmm", "property": "surface energy and work function", "of": {"face": "(1 0 -1 0)", "terminations": ["half a plane of Ag, with 2 Ag at 0.81 Å beneath it as cut", "half a plane of Ag, with EuAg at 1.63 Å beneath it as cut"]}, "method": {"name": "r²SCAN on a slab", "program": "dft", "known_error": "In our r²SCAN tests on four faces of Fe and Ni, work functions were 0.25 to 1.0 eV too low, and Fe's mean surface energy matched measurement; other magnets' are untested."}, "notes": ["The slab was started in the crystal's magnetic order, and no other was tried at the face.", "The surface stress is rough: in our test on one face of a metal, it went from 0.8 to 1.9 N/m with the mesh and the thickness.", "The moments are sizes, for each element's outermost atoms, however deep those lie. Each is within a sphere whose radius is about 0.4 of its atom's shortest bond, so a change in that bond at the face changes the value by that alone.", "The cut leaves half of one plane on each side, and a face that ends in a whole plane can have very different values.", "The cut breaks 24.9 Ag–Ag (2.82 to 3.25 Å) and 24.9 Eu–Ag (3.25 to 3.65 Å) bonds per nm², for the two new faces together.", "The slab's two sides differ, so its energy and stress are their means, and any pair of numbers is in the order of the terminations.", "The slab is bare and stoichiometric. A learned potential (PET-OMat) chose its cut and starting positions, from which r²SCAN relaxed it, with its middle held. A reconstruction may have been missed, and no other thickness was tried.", "The remaining notes are on the crystal's structure and ground state.", "r²SCAN puts Eu's filled 4f levels too high, which narrows the gap of a compound of divalent Eu or closes it, and its volume can be 5% too small.", "r²SCAN can choose the wrong magnetic order in a metal."], "values": {"mean_surface_energy_J_per_m2": 0.9, "work_function_eV": [4.18, 3.41], "mean_tensile_surface_stress_averaged_over_directions_N_per_m": 0.6, "outer_atoms_move_out_from_slab_middle_A": [{"Ag": -0.2}, {"Ag": -0.21}], "moment_within_spheres_of_topmost_atoms_μB": [{"Eu": 6.88}, {"Eu": 6.94}], "their_moment_within_spheres_in_the_crystal_μB": [{"Eu": 6.9}, {"Eu": 6.9}]}, "structure": {"cell": {"a": 5.635, "c": 4.629}, "sites": [["Eu", "1a", 0, 0, 0], ["Ag", "2c", "1/3", "2/3", 0], ["Ag", "3g", 0.5, 0, 0.5]], "relaxed_in": "r²SCAN", "starting_structure": "a measured one from the Crystallography Open Database", "slab": {"atoms": 36, "thickness_A": 14.6, "surface_cell": {"a": 4.63, "b": 11.27, "gamma": 90.0}}}, "ground_state": {"method": "r²SCAN", "program": "dft", "energy_above_hull_meV_per_atom": 0, "magnetic_order": "ferromagnetic"}, "notes_on_the_results": {"notes": ["Another cut of this face gives 0.84 J/m², as the mean of its two sides."]}, "run_times": {"this_property": ["The learned potential PET-OMat, first guess at the structure, which DFT may not use (6 atoms): 8 s on 4 vCPUs (AMD EPYC).", "The learned potential PET-OMat, screening and relaxations of candidate slabs, 3 runs (at most 96 atoms): from 34 s (1 face) to 3.0 min (12 faces) on 16 vCPUs (AMD EPYC), summing to 4.3 min.", "r²SCAN relaxation in a fixed cell, 6 runs (spin-polarised, cell with vacuum): from 27 s (18 atoms, 49 k-points, 3 steps) to 5.6 min (48 atoms, 20 k-points, 4 steps) on 16 vCPUs (AMD EPYC), summing to 16 min.", "r²SCAN single point, 9 runs (spin-polarised): from 27 s (6 atoms, 2,000 k-points) to 7.6 min (48 atoms, 40 k-points, cell with vacuum) on 16 vCPUs (AMD EPYC), summing to 23 min.", "r²SCAN single point, 2 runs (6 atoms, spin-polarised): 28 s (1,500 k-points) and 1.9 min (1,680 k-points) on 4 vCPUs (AMD EPYC).", "Together these used 12 vCPU-hours.", "These runs were for 6 cuts of its faces together."]}}